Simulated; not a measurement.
{"formula": "CdBeSe2", "space_group": "I-42d", "property": "Seebeck coefficient against doping and temperature", "of": {"carriers": "holes"}, "method": {"name": "Boltzmann equation at a constant relaxation time, on HSE06's bands with spin–orbit coupling, as our own script fitted them to its levels and r²SCAN's", "program": "The DFT code and BoltzTraP2 26.3.1", "known_error": "In our only tests with gaps over 1 eV in r²SCAN, on three oxides and TiCoSb, whose gaps reach 2.2 eV, it fell short of all 14 measured coefficients, typically by a third."}, "notes": ["BoltzTraP2 interpolated the bands from 146 k-points that symmetry leaves distinct, and misses further points near the edges by about 1 meV.", "Each mass is that of one parabolic band with as many holes and the same conductivity or Seebeck coefficient.", "The values without an axis are for grains of all orientations side by side.", "While one sign of carrier conducts, the coefficient depends on how the relaxation time changes with energy, and not on its length. The second set of values has scattering in proportion to the density of states, which in doped crystals missed measurements by more, nearly always falling short, and sometimes had the wrong sign.", "The highest power factor is sought among the dopings of 10¹⁷ to 10²¹ per cm³ that give the coefficient the carriers' own sign, and leave the Fermi level within 0.5 eV of the gap.", "Doping only moves the Fermi level in the static crystal's bands, which is crude at 10²¹ per cm³. Phonon drag and polarons are left out, and whether the crystal can be so doped or so heated isn't calculated.", "The remaining notes are on the crystal's structure and ground state.", "The gap in r²SCAN is typically 20 to 30% too narrow, by our tests."], "values": {"net_doping_per_cm3": [1e+18, 1e+19, 1e+20, 1e+21], "seebeck_coefficient_microvolt_per_K": {"300 K": [478, 290, 139, 47], "600 K": [607, 411, 227, 92], "900 K": [678, 480, 288, 128]}, "seebeck_coefficient_with_scattering_by_density_of_states_microvolt_per_K": {"300 K": [367, 185, 74, 12], "600 K": [502, 308, 140, 30], "900 K": [577, 380, 195, 52]}, "seebeck_coefficient_by_axis_microvolt_per_K": {"a": {"300 K": [490, 300, 141, 47], "600 K": [610, 413, 227, 90], "900 K": [678, 480, 287, 126]}, "c": {"300 K": [459, 274, 136, 49], "600 K": [602, 407, 227, 94], "900 K": [678, 480, 289, 130]}}, "conductivity_over_relaxation_time_1e18_per_ohm_m_s": {"300 K": [0.041, 0.4, 3.8, 30], "600 K": [0.036, 0.36, 3.5, 29], "900 K": [0.032, 0.32, 3.1, 26]}, "conductivity_over_relaxation_time_by_axis_1e18_per_ohm_m_s": {"a": {"300 K": [0.039, 0.38, 3.8, 30], "600 K": [0.036, 0.36, 3.5, 29], "900 K": [0.032, 0.32, 3.1, 26]}, "c": {"300 K": [0.046, 0.44, 3.7, 31], "600 K": [0.037, 0.37, 3.5, 29], "900 K": [0.032, 0.32, 3.2, 27]}}, "fermi_level_below_the_valence_band_top_eV": {"300 K": [-0.07, -0.01, 0.08, 0.27], "600 K": [-0.21, -0.09, 0.04, 0.26], "900 K": [-0.39, -0.21, -0.02, 0.23]}, "conductivity_mass_in_electron_masses": {"300 K": [0.69, 0.7, 0.75, 0.93], "600 K": [0.78, 0.78, 0.8, 0.98], "900 K": [0.87, 0.88, 0.9, 1.1]}, "seebeck_mass_in_electron_masses": {"300 K": [0.89, 0.94, 1.2, 1.6], "600 K": [1.2, 1.2, 1.3, 1.6], "900 K": [1.4, 1.4, 1.4, 1.6]}, "highest_power_factor_over_relaxation_time_1e10_W_per_m_K2_s": {"300 K": 7.7, "600 K": 25, "900 K": 43}, "doping_at_that_power_factor_per_cm3": {"300 K": 2e+20, "600 K": 7e+20, "900 K": 9e+20}, "seebeck_coefficient_at_that_power_factor_microvolt_per_K": {"300 K": 102, "600 K": 110, "900 K": 136}, "gap_of_these_bands_eV": 2.65}, "structure": {"cell": {"a": 5.731, "c": 10.8}, "sites": [["Cd", "4a", 0, 0, 0], ["Be", "4b", 0, 0, 0.5], ["Se", "8d", 0.3088, 0.25, 0.125]], "relaxed_in": "r²SCAN", "starting_structure": "a calculated one from the Alexandria database"}, "ground_state": {"method": "r²SCAN", "program": "dft", "energy_above_hull_meV_per_atom": 29, "magnetic_order": "none"}, "notes_on_the_results": {"notes": ["The bands are r²SCAN's, corrected by a fit to HSE06's own levels at 36 k-points. Near the edges the fit misses a point that is left out of it by about 1 meV, on average.", "The bands have a gap of 2.65 eV, against a gap of 2.23 eV in r²SCAN with spin–orbit coupling.", "Within 0.3 eV of their top, the valence bands have maxima at Γ (one valley) and at Γ (one valley, 0.06 eV lower)."]}, "run_times": {"this_property": ["r²SCAN+SOC single point with band energies, 3 runs (8 atoms, 75 k-points): from 14 s (bands at 30 k-points) to 22 s (bands at 70 k-points) on 16 vCPUs (AMD EPYC), summing to 58 s.", "r²SCAN+SOC single point with band energies, 2 runs (8 atoms, 75 k-points): 19 s (bands at 3 k-points) and 22 s (bands at 6 k-points) on 4 vCPUs (AMD EPYC).", "Gaussian-process model of a hybrid's correction to the bands, 3 runs: 1 to 2 s each on 4 vCPUs (AMD EPYC), summing to 4 s.", "HSE06+SOC single point with band energies, 2 runs (8 atoms, 3×3×3 k-mesh, light settings): 74 s (bands at 12 k-points) and 2.2 min (bands at 18 k-points) on 16 vCPUs (AMD EPYC).", "BoltzTraP2, band interpolation and Boltzmann transport (8 atoms, 12 bands, 146 irreducible k-points): 9 s on 4 vCPUs (AMD EPYC).", "BoltzTraP2, band interpolation and search for valleys (8 atoms, 12 bands, 146 irreducible k-points): 8 s on 4 vCPUs (AMD EPYC).", "Together these used 75 vCPU-minutes."]}}